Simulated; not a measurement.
{"formula": "NaBaIF2", "space_group": "P4mm", "property": "Bader charges", "method": {"name": "r²SCAN+rVV10, with Bader's analysis of the density", "program": "our DFT code", "known_error": "In our tests on over 100 crystals, our DFT code's and VASP's mean charges of an element differed by 0.01 e in the median, and by about 0.3 e at most, in perchlorates, where our DFT code's match a calculation with all the electrons."}, "notes": ["A Bader charge is not an oxidation state: in a salt it's usually smaller, and in an alloy it also counts how the atoms share the space.", "Our own script averages the atoms' charges, and gives any maximum of the density on a bond between two like atoms of a non-metal or metalloid to those atoms.", "The values leave out spin–orbit coupling.", "The remaining notes are on the crystal's structure and ground state.", "The gap of a halide in r²SCAN+rVV10 is typically 25 to 35% too narrow, by our tests.", "With spin–orbit coupling a gap in r²SCAN+rVV10 is usually too narrow, so it needn't be nearer the real one than the gap without."], "structure": {"cell": {"a": 4.415, "c": 6.934}, "sites": [["Na", "1a", 0, 0, 0], ["Ba", "1b", 0.5, 0.5, 0.2897], ["I", "1a", 0, 0, 0.5547], ["F", "2c", 0.5, 0, 0.1023]], "relaxed_in": "r²SCAN+rVV10", "starting_structure": "a calculated one from the Alexandria database"}, "values": {"mean_charges_e": {"Na": 0.9, "Ba": 1.62, "I": -0.78, "F": -0.86}, "mean_basin_volumes_Å3": {"Na": 9.4, "Ba": 25.5, "I": 55.1, "F": 17.9}}, "ground_state": {"method": "r²SCAN+rVV10", "program": "our DFT code", "energy_above_hull_meV_per_atom": 69, "magnetic_order": "none"}, "notes_on_the_results": {"notes": ["The basins leave out 7% of the cell, where the density is under 0.001 electrons per bohr³."]}, "run_times": {"this_property": ["Our DFT code, r²SCAN+rVV10 single point with Bader charges (5 atoms, 294 k-points): 18 s on 4 vCPUs (Intel Xeon)."]}}